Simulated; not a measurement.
{"series": "B adatoms on faces of Ni", "what_changes": "the face", "about": "These values are gathered from the members' own records, and the series may have further members that aren't given here. A pair of members is compared in the methods that have both. The methods disagree on it if two put it in opposite orders, each by more than any stated margin, and it's otherwise too close to tell if one is within that margin. Signs are counted likewise. A percentage is null where the mean size is within the margin. Agreement between methods doesn't show that they're right.", "quantities": [{"quantity": "barrier for hopping, in the easiest direction, in eV", "methods_and_checks": ["Plane-wave PAW in the DFT code. Sites and paths were searched on a learned potential that was corrected to each member's first method, and were converged in every semilocal one, while any hybrid's values are single points. A barrier for hopping is the highest saddle on the lowest route that was found from the adatom's lowest site to a copy of it, less that site's energy. On flat faces, mostly of metals, r²SCAN+rVV10's barriers have a median error of 26% against 87 measurements, which misses our mark of 20%."], "members": [{"member": "Ni(100)", "r²SCAN+rVV10": 1.037}, {"member": "Ni(111)", "note": "Its own record lists a doubt.", "RPBE": 0.194, "r²SCAN+rVV10": 0.234}], "agreement": {"margin": 0.02}}, {"quantity": "adsorption energy, in eV", "methods_and_checks": ["Plane-wave PAW in the DFT code. Sites and paths were searched on a learned potential that was corrected to each member's first method, and were converged in every semilocal one, while any hybrid's values are single points. An adsorption energy is from the clean slab and the free atom, and is negative where the atom binds. Against 26 measured adsorption energies of metal atoms, nearly all on metals, r²SCAN+rVV10's median error is 26% (0.53 eV; always guessing the measured median gives 15%), and it binds too strongly in 21. That misses our mark of 10%."], "members": [{"member": "Ni(100)", "RPBE": -6.526, "r²SCAN+rVV10": -7.003}, {"member": "Ni(111)", "note": "Its own record lists a doubt.", "RPBE": -5.345, "r²SCAN+rVV10": -5.768}], "agreement": {"margin": 0.02, "r²SCAN+rVV10 against RPBE": {"on_each_member's_sign": {"agree": 2, "disagree": 0}, "on_each_pair's_order": {"agree": 1, "disagree": 0}, "mean_difference": -0.45, "mean_absolute_difference_as_percent_of_the_mean_size": 7.6, "mean_absolute_difference_in_changes_between_members_as_percent_of_their_mean_size": 4.6}}}]}